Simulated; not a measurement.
{"formula": "Cs3Mg2SnCl9", "space_group": "P-3m1", "property": "effective masses", "method": {"name": "r²SCAN+rVV10 without spin–orbit coupling or phonons, as the bare bands' conductivity masses, averaged over each edge's carriers at 300 K", "program": "The DFT code and BoltzTraP2 26.3.1", "known_error": "In our tests against HSE06 with spin–orbit coupling, r²SCAN's mean masses were 8% off for the electrons of 12 semiconductors and 13% off for the holes of nine, which were mostly too light."}, "notes": ["A carrier's mass is the harmonic mean over directions.", "The distance to the next band is the least at one k-point, among the states within 0.1 eV of the edge.", "Spin–orbit coupling on its heavy atoms can change the masses markedly.", "The remaining notes are on the crystal's structure and ground state.", "The gap of a halide in r²SCAN+rVV10 is typically 25 to 35% too narrow, by our tests."], "values": {"electron_mass_mₑ": 0.47, "electron_masses_by_direction_mₑ": {"in the ab plane": 0.4, "along c": 0.71}, "electron_density_of_states_mass_mₑ": 0.47, "effective_density_of_conduction_states_at_300_K_per_cm3": 8.1e+18, "conduction_bottom_at": "A", "distance_to_the_next_conduction_band_eV": 0.44, "hole_mass_mₑ": 2.0, "hole_masses_by_direction_mₑ": {"in the ab plane": 1.4, "along c": 30}, "hole_density_of_states_mass_mₑ": 4.9, "effective_density_of_valence_states_at_300_K_per_cm3": 2.8e+20, "valence_top_at": "H", "distance_to_the_next_valence_band_eV": 1.24}, "structure": {"cell": {"a": 7.333, "c": 9.043}, "sites": [["Cs", "1a", 0, 0, 0], ["Cs", "2d", "1/3", "2/3", 0.3336], ["Mg", "2d", "1/3", "2/3", 0.8475], ["Sn", "1b", 0, 0, 0.5], ["Cl", "3e", 0.5, 0, 0], ["Cl", "6i", 0.1756, 0.8244, 0.6826]], "relaxed_in": "r²SCAN+rVV10", "starting_structure": "a calculated one from the Alexandria database"}, "ground_state": {"method": "r²SCAN+rVV10", "program": "dft", "energy_above_hull_meV_per_atom": 19, "magnetic_order": "none"}, "run_times": {"this_property": ["r²SCAN+rVV10 single point with band energies, 5 runs (15 atoms, 36 k-points): from 10 s (bands at 24 k-points) to 27 s (bands at 255 k-points) on 16 vCPUs (Intel Xeon), summing to 96 s.", "r²SCAN+rVV10 single point with band energies (15 atoms, 36 k-points, bands at 8 k-points): 19 s on 4 vCPUs (Intel Xeon).", "BoltzTraP2, band interpolation and Boltzmann transport (15 atoms, 2 bands, 394 irreducible k-points): 9 s on 4 vCPUs (Intel Xeon).", "Together these used 27 vCPU-minutes."]}}